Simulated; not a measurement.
{"formula": "Sc4Ru3Al", "space_group": "P4/mmm", "property": "plasma frequency and Fermi velocity", "method": {"name": "r²SCAN", "program": "The DFT code and BoltzTraP2 26.3.1", "known_error": "In our tests on 28 metals, its plasma frequencies missed the measured ones by 13% in the median and were mostly too high, most of all in the magnets Fe and FeSn, at 1.7 and 2.6 times the measured."}, "notes": ["BoltzTraP2 interpolated the bands from 913 irreducible k-points. The sums over the Fermi surface are at 300 K, without spin–orbit coupling. The plasma frequency is Drude's, unscreened. All electrons are taken to have one mean free path λ, which isn't calculated. Correlations that make electrons heavier are left out."], "values": {"plasma_frequency_eV": 4.6, "rms_fermi_velocity_1e5_m_per_s": 4.93, "resistivity_times_mean_free_path_1e-16_ohm_m2": 12.4, "lowest_plasma_frequency_eV": 4.53, "highest_plasma_frequency_eV": 4.75, "resistivity_times_mean_free_path_along_best_axis_1e-16_ohm_m2": 12.2, "resistivity_times_mean_free_path_along_worst_axis_1e-16_ohm_m2": 12.4}, "structure": {"cell": {"a": 4.553, "c": 6.565}, "sites": [["Sc", "4i", 0, 0.5, 0.2363], ["Ru", "1a", 0, 0, 0], ["Ru", "1b", 0, 0, 0.5], ["Ru", "1c", 0.5, 0.5, 0], ["Al", "1d", 0.5, 0.5, 0.5]], "relaxed_in": "r²SCAN", "starting_structure": "a calculated one from the Alexandria database"}, "ground_state": {"method": "r²SCAN", "program": "dft", "energy_above_hull_meV_per_atom": 25, "magnetic_order": "none"}, "notes_on_the_results": {"notes": ["The plasma frequency is 4.53 eV in the ab plane and 4.75 along c, with a root mean square of 4.60. On their own k-mesh, these sums have 0.57 states per eV and atom at the Fermi level.", "The resistivity times λ is 12.4 × 10⁻¹⁶ Ω m² in the ab plane and 12.2 along c, with a harmonic mean of 12.4.", "The remaining notes are on the crystal's structure and ground state.", "Another structure of this formula, one built by analogy with a form of Sc₄Ru₃Sn, in space group R-3m, lies 22 meV per atom below the crystal."]}, "run_times": {"this_property": ["r²SCAN single point with band energies, 2 runs (8 atoms, 360 k-points): 15 s (bands at 60 k-points) and 25 s (bands at 144 k-points) on 4 vCPUs (Intel Xeon).", "r²SCAN single point with band energies, 5 runs (8 atoms, 360 k-points): from 11 s (bands at 356 k-points) to 20 s (bands at 320 k-points) on 16 vCPUs, summing to 76 s.", "BoltzTraP2, band interpolation and Boltzmann transport, 4 runs (8 atoms, 4 bands): from 4 s (144 irreducible k-points) to 13 s (913 irreducible k-points) on 4 vCPUs (AMD EPYC), summing to 29 s.", "Together these used 25 vCPU-minutes."]}}